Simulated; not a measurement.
{"formula": "HfZr2In3", "space_group": "Cmmm", "property": "orbital make-up of the electronic states", "method": {"name": "r²SCAN, with Löwdin's projections of the states", "program": "our DFT code", "known_error": "In our tests on 61 crystals, our DFT code and VASP agreed within 0.05 eV on a centre and 1 point on a share nine times in ten, but another choice of orbitals often changes a share by 10 to 60% of itself, and typically moves a centre by 0.1 eV, or by 0.3 for an early metal's d and 0.7 for a metal's p."}, "notes": ["Our DFT code projects the states on free atoms' orbitals, made orthogonal by Löwdin's method, and our own script averages over energy, so counts and shares are approximate.", "A shell's centre is the mean energy of the middle 80% of its filled states, over all its element's atoms, and its marks are the means around their 10% and 90% points. Its count includes its share of the bonds, so a formally empty shell has one too.", "Energies are from the Fermi level, and states are counted down to −17 eV. A shell may have gaps between its marks, so its centre is a mean and needn't be a level. Weight in a distant band can pull a mark far out, and the centre too.", "Densities of states are of both spins, and are converged to about 5%, except beside narrow peaks and in dips. Those at the Fermi level are averaged over about 0.1 eV, so beside a steep edge they take in its tail.", "The rest of the states lies in shells that aren't named, such as most elements' outer s, or in no orbital, as between the atoms. Most metals' empty p shells aren't projected on, so their neighbours' counts and shares take in part of that weight.", "These states are calculated without spin–orbit coupling, which would split Hf 5d and In 5p."], "values": {"filled_shells": {"Hf 5d": {"electrons_per_atom": 3.0, "centre_eV": -1.74, "lower_mark_eV": -5.2, "upper_mark_eV": -0.3}, "Zr 4d": {"electrons_per_atom": 3.2, "centre_eV": -1.61, "lower_mark_eV": -4.7, "upper_mark_eV": -0.3}, "In 5s": {"electrons_per_atom": 1.0, "centre_eV": -6.24, "lower_mark_eV": -8.5, "upper_mark_eV": -3.0}, "In 5p": {"electrons_per_atom": 2.3, "centre_eV": -2.92, "lower_mark_eV": -6.8, "upper_mark_eV": -0.9}}, "states_at_the_fermi_level_per_eV_per_atom": 0.57, "mean_states_per_eV_per_atom_in_ranges_from_the_fermi_level": {"−1.5 to 0 eV": 0.71, "−0.3 to 0 eV": 0.65, "0 to 0.3 eV": 0.52, "0 to 1.5 eV": 0.54}, "shares_at_the_fermi_level_percent": {"Zr 4d": 52, "Hf 5d": 26, "In 5p": 15, "In 5s": 2, "the rest": 5}, "states_at_the_fermi_level_per_eV_per_atom_of_its_element": {"Hf 5d": 0.9, "Zr 4d": 0.89, "In 5s": 0.024, "In 5p": 0.17}}, "structure": {"cell": {"a": 4.427, "b": 13.294, "c": 4.431}, "sites": [["Hf", "2a", 0, 0, 0], ["Zr", "4i", 0, 0.3346, 0], ["In", "2c", 0.5, 0, 0.5], ["In", "4j", 0, 0.166, 0.5]], "relaxed_in": "r²SCAN", "starting_structure": "a calculated one from the Alexandria database"}, "ground_state": {"method": "r²SCAN", "program": "our DFT code", "energy_above_hull_meV_per_atom": 0, "magnetic_order": "none"}, "notes_on_the_results": {"notes": ["Within 1.5 eV of the Fermi level the density of states, per eV and atom and averaged over about 0.1 eV, is highest (0.97) at −0.70 eV. It stays above half of that from −2.93 to +0.38 eV, which reaches beyond those 1.5 eV. Within 1.5 eV of the Fermi level it is lowest (0.43) at +0.65 eV."]}, "run_times": {"this_property": ["Our DFT code, r²SCAN single point with density of states (6 atoms, 648 k-points, 3,840-point k-mesh for the density of states): 27 s on 16 vCPUs (AMD EPYC)."]}}